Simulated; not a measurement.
{"formula": "LaBr3", "space_group": "Cmcm", "property": "relaxed structure and formation energy", "method": {"name": "r²SCAN+rVV10", "program": "dft", "known_error": "On layered crystals in our tests, it missed measured formation enthalpies by 0.08 eV per atom and volumes by 1.9% on average. Its competing phases and elements may have used any of our builds. Put on one zero, their energies agreed within 0.13 meV per atom in nine of ten, but about one magnetic run in fifty ended in another state."}, "notes": ["The hull is built from a list of measured and predicted phases of these elements, in the same method. Most of those were relaxed by a learned potential and then loosely by DFT, which in a few left the potential's cell as it was.", "A label such as Br1 counts that element's sites, in the structure's order.", "The formation energy is relative to double hcp La and solid Br₂.", "The gap of a halide in r²SCAN+rVV10 is typically 25 to 35% too narrow, by our tests."], "values": {"formation_energy_eV_per_atom": -2.286, "energy_above_hull_meV_per_atom": 15, "cohesive_energy_eV_per_atom": 4.45, "band_gap_eV": 3.18, "gap_is_direct": false, "least_direct_gap_eV": 3.4, "density_g_per_cm3": 5.13, "volume_Å3_per_atom": 30.66, "magnetic_order": "none", "dimensions_of_bonding": 2, "is_polar": false, "nearest_neighbours_Å": {"La–Br": 2.98}, "neighbours": {"La": "8 Br (2 at 2.98, 4 at 3.07 and 2 at 3.17 Å) [1 more Br at 4.14 Å]", "Br1": "2 La at 2.98 Å (91° apart)", "Br2": "3 La (2 at 3.07 and 1 at 3.17 Å)"}, "lowest_mixture_of_other_formulas": [{"formula": "La2Br5", "space_group": "P2_1/m", "share_of_atoms": 0.583, "formation_energy_eV_per_atom": -2.213, "structure_is_from": "the Materials Project"}, {"formula": "LaBr4", "space_group": "P-1", "share_of_atoms": 0.417, "formation_energy_eV_per_atom": -1.783, "structure_is_from": "Alexandria"}], "energy_above_that_mixture_meV_per_atom": -252}, "measured": ["Measured on LaBr3 (P63/m): band gap 5.9 eV.", "Measured on LaBr3 (P63/m): band gap 5.3 eV.", "Measured on LaBr3 (P63/m): cohesive energy 4.32 eV per atom (heats of formation).", "Measured on LaBr3 (hexagonal, P63/m): density 5.1 g/cm³ (298 K).", "Measured on LaBr3 (P63/m): formation enthalpy -208 kcal/mol (298 K).", "Measured on LaBr3 (P63/m): formation enthalpy -907.09 kJ/mol (298 K).", "Measured on LaBr3 (P63/m): formation enthalpy -907.3 kJ/mol, or -2.351 eV/atom (powder, 298.15 K, solution calorimetry in HCl).", "Measured on LaBr3 (P63/m): optical gap 5.4 eV (10 K, synchrotron luminescence excitation spectra).", "Measured on LaBr3 (P63/m): volume 30.98 Å³/atom (diffraction)."], "structure": {"cell": {"a": 4.258, "b": 12.436, "c": 9.263}, "sites": [["La", "4c", 0, 0.2453, 0.25], ["Br", "4c", 0, 0.5781, 0.25], ["Br", "8f", 0, 0.143, 0.5636]], "relaxed_in": "r²SCAN+rVV10", "before_relaxation": {"source": "a calculated one from the Alexandria database", "space_group": "Cmcm", "cell": {"a": 4.25, "b": 14.056, "c": 9.35}, "sites": [["La", "4c", 0, 0.2417, 0.25], ["Br", "4c", 0, 0.595, 0.25], ["Br", "8f", 0, 0.154, 0.5666]]}}, "notes_on_the_results": {"notes": ["DFT reaches this structure both by itself and after a learned potential has taken the relaxation's first steps. No distortion of lower symmetry was looked for, except any that an order of spins or orbitals brings, so the crystal may be unstable against one.", "Through its 8 Br, La shares faces with 2 La, and edges with 4 La.", "The strongest bonds, judged by their lengths, form layers, and the shortest contact between those is Br–Br at 3.75 Å.", "The crystal lies 15 meV per atom above another structure of this formula, a measured one (COD 1540318) in space group P6_3/m. That structure has a formation energy of −2.301 eV per atom and 31.0 Å³ per atom, and is listed with 8 atoms in its primitive cell. On its own mesh of k-points, that structure's gap is 3.6 eV in r²SCAN+rVV10.", "The relaxed crystal is itself among the listed phases, one built by analogy with a form of NdBr₃.", "No moments survive from a start with parallel spins.", "The band gap is indirect, from Γ to the zone-boundary point k = (0, 1, 0). The least direct gap lies at the zone-boundary point k = (0, 1, 0). Here k is in the reciprocal axes of the conventional cell."]}, "run_times": {"relaxation_and_ground_state": ["The learned potential PET-MAD, first guess at the structure, which DFT may not use (8 atoms): 12 s on 4 vCPUs (AMD EPYC).", "r²SCAN+rVV10 single point, 2 runs (8 atoms, 48 k-points, spin-polarised): 19 s each on 4 vCPUs (Intel Xeon).", "r²SCAN+rVV10 relaxation, 3 runs (8 atoms): from 7 s (45 k-points, 3 steps) to 26 s (48 k-points, 7 steps) on 4 vCPUs (Intel Xeon), summing to 53 s.", "r²SCAN+rVV10 relaxation (8 atoms, 162 k-points, 2 steps): 3 s on 16 vCPUs (AMD EPYC).", "r²SCAN+rVV10 single point with band energies, 2 runs (8 atoms, 48 k-points): 7 s (bands at 8 k-points) and 10 s (bands at 63 k-points) on 4 vCPUs (Intel Xeon).", "Together these used 8.8 vCPU-minutes."]}}